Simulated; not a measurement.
{"formula": "C4H6AgN3O3S", "space_group": "P-1", "property": "Seebeck coefficient against doping and temperature", "of": {"carriers": "holes"}, "method": {"name": "Boltzmann equation at a constant relaxation time, on HSE06's bands with spin–orbit coupling, as our own script fitted them to its levels and r²SCAN's", "program": "The DFT code and BoltzTraP2 26.3.1", "known_error": "In our only tests with gaps over 1 eV in r²SCAN, on three oxides and TiCoSb, whose gaps reach 2.2 eV, it fell short of all 14 measured coefficients, typically by a third. Our checks add no k-points between the lines that a note describes, so a value can occasionally be off by several times what they show, above all where many bands cross near an edge, as in a supercell."}, "notes": ["Each mass is that of one parabolic band with as many holes and the same conductivity or Seebeck coefficient.", "While one sign of carrier conducts, the coefficient depends on how the relaxation time changes with energy, and not on its length. The second set of values has scattering in proportion to the density of states, which in doped crystals missed measurements by more, nearly always falling short, and sometimes had the wrong sign.", "Doping only moves the Fermi level in the static crystal's bands, which is crude at 10²¹ per cm³. Phonon drag and polarons are left out, and whether the crystal can be so doped or so heated isn't calculated.", "The remaining notes are on the crystal's structure and ground state.", "r²SCAN+rVV10 puts Cu's and Ag's filled d levels too high, so such a compound's gap is typically 0.6 to 1.1 eV too narrow, and can close."], "caution": "Some of these results are doubtful; see the notes after them.", "structure": {"cell": {"a": 6.699, "b": 7.77, "c": 8.573, "alpha": 99.92, "beta": 97.25, "gamma": 118.45}, "sites": [["Ag", "2i", 0.0277, 0.019, 0.3134], ["C", "2i", 0.2374, 0.6906, 0.7883], ["C", "2i", 0.2421, 0.7303, 0.626], ["C", "2i", 0.2851, 0.7606, 0.355], ["C", "2i", 0.3314, 0.7564, 0.1913], ["O", "2i", 0.1842, 0.3131, 0.9427], ["O", "2i", 0.2284, 0.0628, 0.9785], ["O", "2i", 0.2738, 0.2917, 0.1888], ["N", "2i", 0.1514, 0.8304, 0.5698], ["N", "2i", 0.1773, 0.8489, 0.4165], ["N", "2i", 0.2295, 0.2234, 0.0364], ["H", "2i", 0.0866, 0.6884, 0.8257], ["H", "2i", 0.2318, 0.5483, 0.7883], ["H", "2i", 0.2309, 0.6015, 0.1117], ["H", "2i", 0.2836, 0.8538, 0.1389], ["H", "2i", 0.3959, 0.8123, 0.8773], ["H", "2i", 0.5156, 0.808, 0.1966], ["S", "2i", 0.366, 0.6495, 0.4881]], "relaxed_in": "r²SCAN+rVV10", "starting_structure": "a measured one from the Crystallography Open Database"}, "values": {"net_doping_per_cm3": [1e+18, 1e+19, 1e+20, 1e+21], "seebeck_coefficient_microvolt_per_K": {"300 K": [769, 571, 372, 173], "600 K": [809, 611, 412, 211], "900 K": [822, 624, 425, 223]}, "seebeck_coefficient_with_scattering_by_density_of_states_microvolt_per_K": {"300 K": [783, 585, 387, 194], "600 K": [826, 628, 430, 229], "900 K": [838, 639, 440, 238]}, "seebeck_coefficient_by_axis_microvolt_per_K": {"best conducting": {"300 K": [770, 572, 373, 175], "600 K": [812, 614, 415, 214], "900 K": [826, 627, 428, 226]}, "second": {"300 K": [766, 567, 369, 169], "600 K": [802, 604, 405, 203], "900 K": [812, 614, 415, 212]}, "third": {"300 K": [766, 567, 368, 163], "600 K": [790, 591, 392, 189], "900 K": [803, 604, 405, 202]}}, "conductivity_over_relaxation_time_1e18_per_ohm_m_s": {"300 K": [0.0026, 0.026, 0.26, 2.3], "600 K": [0.0019, 0.019, 0.19, 1.7], "900 K": [0.0015, 0.015, 0.15, 1.4]}, "conductivity_over_relaxation_time_by_axis_1e18_per_ohm_m_s": {"best conducting": {"300 K": [0.006, 0.06, 0.59, 5.3], "600 K": [0.0043, 0.043, 0.43, 4.0], "900 K": [0.0035, 0.035, 0.35, 3.3]}, "second": {"300 K": [0.0016, 0.016, 0.16, 1.4], "600 K": [0.0011, 0.011, 0.11, 1.0], "900 K": [0.00084, 0.0084, 0.084, 0.79]}, "third": {"300 K": [0.00034, 0.0034, 0.034, 0.3], "600 K": [0.00022, 0.0022, 0.021, 0.19], "900 K": [0.00016, 0.0016, 0.016, 0.14]}}, "fermi_level_below_the_valence_band_top_eV": {"300 K": [-0.19, -0.13, -0.07, 0.0], "600 K": [-0.42, -0.3, -0.18, -0.05], "900 K": [-0.65, -0.47, -0.29, -0.1]}, "conductivity_mass_in_electron_masses": {"300 K": [11, 11, 11, 12], "600 K": [15, 15, 15, 16], "900 K": [19, 19, 19, 20]}, "seebeck_mass_in_electron_masses": {"300 K": [8.5, 8.5, 8.4, 7.6], "600 K": [5.8, 5.8, 5.7, 5.3], "900 K": [4.3, 4.3, 4.2, 3.9]}, "highest_power_factor_over_relaxation_time_1e10_W_per_m_K2_s": {"300 K": 7.1, "600 K": 7.8, "900 K": 7.0}, "doping_at_that_power_factor_per_cm3": {"300 K": 8e+20, "600 K": 1e+21, "900 K": 1e+21}, "seebeck_coefficient_at_that_power_factor_microvolt_per_K": {"300 K": 190, "600 K": 211, "900 K": 223}, "gap_of_these_bands_eV": 4.14}, "ground_state": {"method": "r²SCAN+rVV10", "program": "dft", "energy_above_hull_meV_per_atom": 458, "magnetic_order": "none"}, "notes_on_the_results": {"notes": ["The holes are so heavy that they may hop rather than move in bands, which the calculation assumes.", "The bands are r²SCAN's, corrected by a fit to HSE06's own levels at 37 k-points. Near the edges the fit misses a point that is left out of it by about 2 meV, on average.", "The bands have a gap of 4.14 eV, against a gap of 2.89 eV in r²SCAN with spin–orbit coupling.", "Within 0.3 eV of their top, the valence bands have maxima at a point near k = (0.03, −0.3, 0.19) (2 valleys), at Γ (one valley, 0.05 eV lower), at the zone-boundary point k = (−0.5, 0.5, 0.5) (one valley, 0.08 eV lower) and at Γ (one valley, 0.27 eV lower). Here k is in the reciprocal axes of the conventional cell. Valleys with a barrier of under 15 meV between them count as one. Where two bands cross, the interpolation can make the crossing look like a valley.", "The sums count the calculated bands' states within 1.2 eV of the band edges, with BoltzTraP2's limit on the Fermi function's argument (fd._FD_XMAX) set to 60. For the second set, our script finds the mean squared velocity at each energy in bins of 0.005 meV, on up to eight randomly shifted k-meshes.", "BoltzTraP2 interpolated the bands from 827 k-points that symmetry leaves distinct, and misses further points near the edges by about 1 meV. The crystal's lattice planes lie up to 8.2 Å apart, so each k-point near a band edge was put on a line of 16 across the zone, at right angles to those planes. As a check, the sums were repeated with lines of half as many, and with a Fourier series that is smoother from one line to the next, each time with other random shifts. That changes the given tables of Seebeck coefficients and conductivities by 3% or less, with a coefficient's size taken as at least 86 μV/K and at most 500.", "The values without an axis are for grains of all orientations side by side. In so low a symmetry the axes are the conductivity's principal ones, which are found anew at each doping and temperature. It can conduct under 5% as well along the third as it does at best, so the coefficient there is of little use.", "The highest power factor is sought among the dopings of 10¹⁷ to 10²¹ per cm³ that give the coefficient the carriers' own sign, and leave the Fermi level within 0.5 eV of the gap. At 600 and 900 K it is still rising at one of those limits.", "The remaining notes are on the crystal's structure and ground state.", "Its volume ends 8% smaller than in the measured structure from which it began. The calculation leaves out thermal and zero-point expansion."]}, "run_times": {"this_property": ["r²SCAN single point, 2 runs (36 atoms): 11 s (36 k-points) and 19 s (120 k-points) on 16 vCPUs (AMD EPYC).", "r²SCAN single point with band energies, 3 runs (36 atoms, 36 k-points): from 9 s (bands at 15 k-points) to 20 s (bands at 78 k-points) on 16 vCPUs (AMD EPYC), summing to 43 s.", "r²SCAN+SOC single point with band energies, 6 runs (36 atoms, 36 k-points): from 40 s (bands at 7 k-points) to 2.8 min (bands at 65 k-points) on 16 vCPUs, summing to 10 min.", "Gaussian-process model of a hybrid's correction to the bands, 3 runs: 2 s each on 4 vCPUs (AMD EPYC), summing to 6 s.", "HSE06+SOC single point with band energies, 3 runs (36 atoms, 12 k-points, light settings): from 1.9 min to 4.3 min (both of those: bands at 9 k-points) on 32 vCPUs (Intel Xeon), summing to 8.8 min.", "r²SCAN+SOC single point with band energies, 7 runs (36 atoms, 36 k-points): from 1.7 min to 5.1 min (both of those: bands at 83 k-points) on 16 vCPUs (Intel Xeon), summing to 21 min.", "BoltzTraP2, band interpolation and Boltzmann transport, 3 runs (36 atoms, 13 bands): from 19 s (415 irreducible k-points) to 23 s (827 irreducible k-points) on 4 vCPUs (AMD EPYC), summing to 64 s.", "BoltzTraP2, band interpolation and search for valleys (36 atoms, 13 bands, 248 irreducible k-points): 2 s on 4 vCPUs (AMD EPYC).", "Together these used 13 vCPU-hours."]}}